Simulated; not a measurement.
{"formula": "MgNiSnO(PO4)2", "space_group": "Pnma", "property": "refractive index and optical absorption", "method": {"name": "r²SCAN+U by independent particles, moved to HSE06's gap, without excitons, local fields, phonons or spin–orbit coupling", "program": "dft", "known_error": "We have no test on magnets, and in our tests on 54 other crystals with direct gaps over 1.2 eV, it missed the refractive index measured below the gap by 3% on average."}, "notes": ["In a magnet one shift for all transitions is crude, and those within an ion's own shell, which colour many such crystals, are missing.", "The onsets share the error of HSE06's gap. In our tests on 44 magnetic insulators of 3d metals, HSE06 missed the measured gap, mostly an edge of absorption, by 0.7 eV on average, and was usually too wide.", "The remaining notes are on the crystal's structure and ground state.", "In our tests on oxides of divalent Mn or Ni, the gap in r²SCAN with a U was mostly too narrow, by up to 1.8 eV.", "r²SCAN+U can choose the wrong magnetic order, or give one to a crystal that really has none."], "caution": "The crystal's structure or ground state is in some doubt; see the notes after the results.", "values": {"refractive_index_at_long_wavelengths": 1.67, "electronic_permittivity": 2.8, "refractive_index_at_589_nm": 1.69, "refractive_index_at_589_nm_by_polarisation": {"along a": 1.7, "along b": 1.7, "along c": 1.67}, "birefringence_at_long_wavelengths": 0.034, "birefringence_at_589_nm": 0.035, "abbe_number": 59, "onset_of_direct_absorption_at_1_per_μm_eV": 5.86, "onset_above_band_gap_eV": 1.24, "onset_of_direct_absorption_at_10_per_μm_eV": 6.4, "direct_absorption_at_589_nm_per_μm": 0, "efficiency_of_an_ideal_solar_cell_0.5_μm_thick_by_direct_absorption_percent": 0.0}, "structure": {"cell": {"a": 14.292, "b": 6.359, "c": 7.527}, "sites": [["Mg", "4c", 0.1855, 0.25, 0.0371], ["Ni", "4a", 0, 0, 0], ["Sn", "4c", 0.1183, 0.25, 0.6412], ["P", "4c", 0.3102, 0.25, 0.6257], ["P", "4c", 0.428, 0.25, 0.145], ["O", "4c", 0.0654, 0.25, 0.8822], ["O", "4c", 0.2339, 0.25, 0.4767], ["O", "4c", 0.2503, 0.25, 0.7989], ["O", "4c", 0.4769, 0.25, 0.3247], ["O", "4c", 0.4989, 0.25, 0.9935], ["O", "8d", 0.133, 0.5454, 0.1138], ["O", "8d", 0.1392, 0.5636, 0.6248]], "relaxed_in": "r²SCAN+U (U = 2.4 eV on Ni)", "starting_structure": "a calculated one from the Materials Project"}, "ground_state": {"method": "r²SCAN+U", "program": "dft", "energy_above_hull_meV_per_atom": 73, "magnetic_order": "ferromagnetic", "kind_of_order_is_decided_in_this_method": false}, "notes_on_the_results": {"notes": ["Every transition is moved up by 1.07 eV, which makes the least direct gap 4.62 eV, as in HSE06. That is also its band gap.", "The transition across r²SCAN+U's least direct gap, at Γ, is forbidden or nearly so: its Kane energy 2|p|²/m is under 0.01 eV. The first transition at that point whose mean Kane energy is 1 eV or more lies 1.68 eV higher.", "Direct absorption that is under 1 per μm, but can still matter in a thick piece, begins at the least direct gap of 4.62 eV.", "Some polarisation reaches 1 per μm at 5.40 eV, and at 5.97 eV all of them do, a spread of 0.57 eV. By axis, it is first reached at 5.97 eV along a, 5.40 eV along b and 5.93 eV along c. In between, the strongest absorption falls back to 0.93 per μm, at 5.66 eV.", "The remaining notes are on the crystal's structure and ground state.", "The magnetic order is undecided, since the lowest states are too close to rank with confidence."]}, "run_times": {"this_property": ["HSE06 single point with band energies (56 atoms, 8 k-points, bands at 4 k-points, spin-polarised): 95 s on 32 vCPUs (Intel Xeon).", "r²SCAN+U single point with independent-particle optics (56 atoms, 60 k-points, 30-point k-mesh for the optics, 389 bands, k·p interpolation between the k-points, spin-polarised): 4.2 min on 16 vCPUs (Intel Xeon).", "r²SCAN+U single point with independent-particle optics (56 atoms, 60 k-points, 1 k-point for the optics, 111 empty bands, spin-polarised): 4.0 min on 16 vCPUs (Intel Xeon).", "Together these used 3.0 vCPU-hours."]}}